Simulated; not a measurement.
{"material": "amorphous SiO₂/largely crystalline HfO₂ with an oxide layer of 50% Ba and 50% Dy", "family": "dipole layers between amorphous silica and largely crystalline hafnia", "design": {"dopant": "Dy", "codopant": "Ba", "share": 50}, "added_cations_1e14_per_cm2": {"Ba": 3.63, "Dy": 3.63}, "method": "Learned potentials made this structure. NEP89 quenched the two films, and PET-MAD relaxed them, and then, with every mass set to 25 u, melted the middle of the stack at 5000 K, held it at 3200 K for 4.5 ps, cooled it to 1400 K in 9 ps and then to 100 K, and relaxed it. r²SCAN in our DFT code at 500 eV (PAW, Γ point, dipole correction) then relaxed it for up to 12 steps, towards 0.12 eV/Å. Atoms tagged 0 stayed where the potentials put them, and those tagged 2 moved as one body. The undoped stacks' and crystalline oxides' values were calculated beforehand in our DFT code, with the same PAW files. A threshold shift is the vacuum step of a blank, which is the same stack with a layer of HfO₂, less this stack's. The learned potential is poor for open 4f shells, so it melted Y in place of Dy, and only the DFT relaxation tells the two apart. There Dy is trivalent, with its 4f electrons held in the core, so their levels are left out of the gap.", "check_against_measurements": "This method missed its check: for six elements, differences between mean shifts were 0.32 V off, where 0.25 was allowed and predicting no change gives 0.44. That supports a large change's direction, and not its size. The other quantities are unchecked. No measured shift was compared for Ba. Measured with Dy alone, in other stacks: about −0.25 V from a 1 nm cap, of which an unknown share reached the interface (Van Elshocht et al., Journal of Vacuum Science and Technology B 27, 209, 2009).", "limits": "There is no silicon channel, gate metal or fixed charge, and the layer was put at the interface by hand. The potentials have no explicit long-range electrostatics. PET-MAD's energies favour large dipoles more than r²SCAN's do, so it probably exaggerates differences between layers. The slab's free faces can set its gap. The melt's height is fixed by an assumed volume for each oxide, which the added thickness mostly repeats.", "note": "This is one small glass. Its step scatters from glass to glass by 0.6 to 1.2 V, depending on the layer, so only the mean of many is a prediction. A state's shares are as our DFT code divides it among the atoms, and another division would give other shares.", "caution": "Some of these results are doubtful; see the notes after them.", "zero_of_the_shifts": "The blank only adds HfO₂ to HfO₂, which should shift nothing, yet its vacuum step lies 0.26 ± 0.05 V from that of the stack with no layer, for an unknown cause. So the zero of these shifts is unsure by about that much, and those from the blank were mostly more negative than the measured ones.", "threshold_shift_of_all_cells_V": {"mean": -0.98, "standard_error": 0.08, "cells": 128, "mean_from_the_stack_with_no_layer": -0.715}, "r2SCAN": {"vacuum_step_hafnia_less_silica_eV": -1.062, "slab_gap_eV": 4.243, "highest_filled_state_shares": {"O": 0.94, "Si": 0.01, "Hf": 0.02, "Dy": 0.03, "Ba": 0.0}, "lowest_empty_state_shares": {"O": 0.4, "Si": 0.0, "Hf": 0.6, "Dy": 0.0, "Ba": 0.0}, "threshold_shift_V": 0.146, "largest_force_left_eV_per_angstrom": 0.305, "dopants": {"Ba": {"effective_coordination_number": 6.18, "oxygen_bond_angstrom": 2.777, "share_of_its_oxygens_on_Si": 0.59, "share_of_its_oxygens_on_Hf": 0.41}, "Dy": {"effective_coordination_number": 5.59, "oxygen_bond_angstrom": 2.264, "share_of_its_oxygens_on_Si": 0.33, "share_of_its_oxygens_on_Hf": 0.61}}, "Si_O_Si_bridges": 43, "oxygens_on_one_Si": 10, "O_O_bonds": 0}, "structure_from_the_learned_potentials": {"cell_angstrom": [10.5, 10.5, 30.0], "elements": "O O O O O O O O O O Si O O Si O Si O Si Si Si O O Si O Si Si O O O O O O O O O Si Si Si Si O O O O Si Si Si Si O O O O O O Si O Si Si Si O Si Si O O O Si O O O O O O O O O Hf O O Hf O O O O Hf Hf O Hf Hf O O O O O O O Hf Hf Hf O O O Hf O O O O Hf O O O O O Hf Hf O O O O Hf O O O Hf Hf O O Hf Hf O O O Hf O Hf O O Hf Hf O Hf O Hf O O O O O O O O O Dy Dy Ba Ba Dy O O O Ba Ba O Dy", "tags": "111111010110011001101100110001111110100000001100101011010100010101000000212212122222111121121111122112211112221212222211212122112222211111212211111111111111111111", "positions_angstrom": [[0.071, 4.447, 13.642], [4.005, 7.041, 13.724], [8.273, 9.636, 10.148], [10.108, 8.481, 12.989], [9.903, 5.394, 11.308], [1.814, 4.288, 11.459], [4.453, 9.65, 6.983], [10.455, 10.39, 11.154], [8.537, 1.467, 6.534], [8.229, 7.168, 10.695], [4.986, 6.121, 12.651], [7.376, 3.233, 5.221], [0.946, 4.693, 7.223], [4.707, 4.167, 14.592], [5.83, 0.436, 10.925], [6.876, 3.673, 9.145], [5.668, 2.308, 6.746], [5.67, 10.256, 12.394], [2.839, 0.616, 12.65], [7.638, 4.477, 6.262], [7.56, 4.669, 10.212], [7.006, 2.116, 9.53], [7.037, 1.801, 6.006], [3.736, 7.984, 9.042], [1.573, 2.776, 10.758], [9.762, 10.088, 9.746], [4.227, 7.091, 6.635], [0.634, 2.072, 6.815], [2.06, 8.692, 7.116], [9.476, 0.584, 13.719], [6.521, 6.338, 12.822], [4.416, 6.497, 11.116], [5.978, 0.574, 13.713], [2.506, 1.567, 11.31], [0.054, 2.72, 11.45], [10.15, 5.696, 7.247], [7.396, 8.53, 10.927], [1.544, 3.213, 7.552], [5.978, 0.838, 9.394], [6.539, 0.26, 5.63], [0.088, 8.867, 8.949], [5.784, 6.479, 8.612], [7.687, 3.846, 7.76], [4.573, 2.698, 7.872], [4.29, 6.889, 15.379], [4.981, 7.256, 9.786], [0.469, 8.68, 7.367], [9.09, 5.178, 6.122], [5.986, 8.418, 10.156], [5.279, 3.87, 8.787], [4.948, 8.175, 16.082], [10.352, 9.984, 6.591], [4.006, 9.975, 12.356], [10.327, 10.06, 12.8], [9.738, 0.863, 8.721], [0.251, 4.238, 12.094], [5.798, 6.813, 7.004], [8.781, 5.748, 10.194], [4.536, 1.378, 8.828], [9.944, 0.983, 7.121], [3.575, 8.362, 7.453], [6.84, 9.065, 12.366], [6.461, 5.6, 6.176], [4.52, 4.603, 13.03], [6.073, 9.755, 6.846], [3.155, 1.528, 13.906], [9.519, 5.755, 8.74], [6.605, 8.215, 6.694], [3.15, 3.108, 7.212], [6.627, 10.364, 8.262], [1.504, 2.949, 9.14], [10.481, 7.232, 6.85], [4.726, 1.326, 22.961], [1.678, 5.332, 19.067], [1.223, 8.047, 24.351], [1.221, 9.301, 22.768], [7.524, 6.756, 17.057], [6.472, 5.462, 23.25], [3.055, 5.266, 21.194], [1.226, 6.575, 22.963], [6.472, 4.088, 24.721], [8.22, 9.303, 22.768], [9.973, 5.464, 23.251], [4.725, 2.795, 24.352], [3.014, 7.976, 21.081], [3.225, 6.555, 19.644], [1.299, 4.092, 20.657], [0.762, 2.529, 19.574], [8.223, 6.578, 22.961], [6.293, 1.081, 16.794], [3.007, 0.061, 21.091], [1.226, 4.05, 22.771], [6.432, 10.127, 20.926], [6.485, 2.642, 20.822], [3.557, 8.852, 17.4], [1.326, 9.167, 20.594], [10.002, 0.991, 19.029], [2.975, 1.648, 24.778], [2.973, 4.089, 24.729], [2.104, 8.045, 18.7], [8.021, 3.954, 20.644], [9.968, 1.649, 24.778], [2.975, 6.899, 24.779], [6.446, 5.213, 21.045], [7.613, 7.53, 19.822], [6.555, 6.382, 18.646], [8.275, 3.458, 15.648], [6.472, 9.339, 24.726], [8.224, 1.331, 22.952], [4.723, 6.578, 22.959], [9.828, 1.661, 17.141], [9.971, 0.213, 23.252], [4.805, 3.762, 20.563], [6.472, 6.896, 24.778], [9.973, 6.899, 24.777], [4.729, 9.302, 22.766], [4.72, 4.05, 22.77], [2.973, 0.213, 23.251], [10.195, 8.059, 20.481], [4.867, 7.796, 19.142], [1.222, 1.326, 22.968], [4.576, 9.285, 20.624], [4.725, 8.047, 24.35], [10.023, 0.07, 21.092], [2.973, 9.34, 24.72], [8.223, 2.797, 24.347], [2.827, 1.501, 19.214], [2.576, 2.368, 17.431], [8.223, 4.055, 22.765], [6.478, 1.646, 24.775], [8.222, 8.047, 24.352], [9.972, 4.09, 24.722], [6.475, 0.21, 23.25], [2.961, 2.814, 20.772], [8.421, 10.189, 18.974], [9.041, 3.523, 17.39], [8.416, 9.107, 20.652], [9.926, 4.835, 21.051], [1.223, 2.799, 24.355], [4.243, 10.293, 18.833], [2.974, 5.461, 23.255], [9.968, 9.34, 24.723], [1.28, 10.492, 19.034], [2.944, 10.254, 16.324], [8.504, 2.434, 19.255], [4.703, 2.372, 19.046], [4.667, 5.192, 18.977], [1.494, 10.258, 13.064], [5.708, 2.966, 14.844], [2.964, 6.695, 16.349], [7.425, 1.51, 14.989], [6.503, 1.124, 18.978], [9.961, 6.918, 18.231], [1.74, 7.526, 12.151], [4.181, 1.53, 15.866], [7.981, 4.835, 18.77], [3.305, 3.776, 15.305], [5.225, 5.536, 15.413], [8.256, 6.038, 14.494], [0.732, 2.15, 14.867], [0.098, 4.604, 16.917], [2.268, 4.534, 17.04]]}, "structure_after_r2SCAN": {"cell_angstrom": [10.5, 10.5, 30.0], "elements": "O O O O O O O O O O Si O O Si O Si O Si Si Si O O Si O Si Si O O O O O O O O O Si Si Si Si O O O O Si Si Si Si O O O O O O Si O Si Si Si O Si Si O O O Si O O O O O O O O O Hf O O Hf O O O O Hf Hf O Hf Hf O O O O O O O Hf Hf Hf O O O Hf O O O O Hf O O O O O Hf Hf O O O O Hf O O O Hf Hf O O Hf Hf O O O Hf O Hf O O Hf Hf O Hf O Hf O O O O O O O O O Dy Dy Ba Ba Dy O O O Ba Ba O Dy", "tags": "111111010110011001101100110001111110100000001100101011010100010101000000212212122222111121121111122112211112221212222211212122112222211111212211111111111111111111", "positions_angstrom": [[0.72, 5.077, 13.447], [4.454, 6.968, 13.664], [8.309, 9.682, 10.157], [10.288, 8.471, 13.011], [9.948, 5.336, 11.242], [2.066, 4.386, 11.194], [4.453, 9.65, 6.983], [10.544, 10.413, 11.116], [8.537, 1.467, 6.534], [8.388, 7.225, 10.576], [5.33, 6.144, 12.458], [7.376, 3.233, 5.221], [0.946, 4.693, 7.223], [5.335, 4.137, 14.271], [5.884, 0.463, 10.943], [6.876, 3.673, 9.145], [5.668, 2.308, 6.746], [5.801, 10.226, 12.393], [3.033, 0.564, 12.51], [7.638, 4.477, 6.262], [7.564, 4.68, 10.202], [7.008, 2.119, 9.521], [7.037, 1.801, 6.006], [3.736, 7.984, 9.042], [1.748, 2.801, 10.729], [9.799, 10.089, 9.737], [4.227, 7.091, 6.635], [0.634, 2.072, 6.815], [2.06, 8.692, 7.116], [9.762, 0.596, 13.648], [6.853, 6.461, 12.464], [4.491, 6.541, 11.08], [6.113, 0.48, 13.753], [2.652, 1.534, 11.189], [0.37, 2.85, 11.701], [10.15, 5.696, 7.247], [7.477, 8.51, 10.89], [1.544, 3.213, 7.552], [5.978, 0.838, 9.394], [6.539, 0.26, 5.63], [0.088, 8.867, 8.949], [5.784, 6.479, 8.612], [7.687, 3.846, 7.76], [4.573, 2.698, 7.872], [5.005, 6.792, 15.237], [5.012, 7.304, 9.754], [0.469, 8.68, 7.367], [9.09, 5.178, 6.122], [6.052, 8.434, 10.134], [5.279, 3.87, 8.787], [5.772, 8.068, 15.82], [10.352, 9.984, 6.591], [4.155, 9.866, 12.305], [10.541, 10.031, 12.73], [9.738, 0.863, 8.721], [0.588, 4.486, 11.986], [5.798, 6.813, 7.004], [8.802, 5.739, 10.178], [4.536, 1.378, 8.828], [9.944, 0.983, 7.121], [3.575, 8.362, 7.453], [6.989, 9.082, 12.336], [6.461, 5.6, 6.176], [5.003, 4.583, 12.741], [6.073, 9.755, 6.846], [3.43, 1.531, 13.693], [9.519, 5.755, 8.74], [6.605, 8.215, 6.694], [3.15, 3.108, 7.212], [6.627, 10.364, 8.262], [1.504, 2.949, 9.14], [10.481, 7.232, 6.85], [5.697, 1.308, 22.645], [2.558, 5.332, 18.79], [2.195, 8.029, 24.034], [2.192, 9.283, 22.451], [8.344, 6.732, 16.768], [7.443, 5.444, 22.934], [4.015, 5.26, 20.871], [2.197, 6.557, 22.647], [7.443, 4.07, 24.404], [9.191, 9.285, 22.452], [10.944, 5.446, 22.934], [5.696, 2.777, 24.036], [3.971, 7.944, 20.767], [4.148, 6.524, 19.309], [2.24, 4.079, 20.369], [1.717, 2.521, 19.294], [9.194, 6.56, 22.644], [7.018, 1.107, 16.539], [3.972, 0.037, 20.78], [2.198, 4.032, 22.454], [7.39, 10.109, 20.606], [7.444, 2.638, 20.539], [4.448, 8.854, 17.169], [2.27, 9.14, 20.268], [10.956, 0.997, 18.698], [3.946, 1.63, 24.462], [3.944, 4.071, 24.413], [3.0, 8.063, 18.449], [8.968, 3.937, 20.342], [10.94, 1.631, 24.462], [3.946, 6.881, 24.462], [7.408, 5.217, 20.726], [8.568, 7.532, 19.509], [7.448, 6.368, 18.406], [9.04, 3.345, 15.306], [7.444, 9.321, 24.41], [9.195, 1.313, 22.636], [5.694, 6.56, 22.643], [10.744, 1.698, 16.845], [10.942, 0.195, 22.935], [5.75, 3.751, 20.281], [7.443, 6.878, 24.461], [10.944, 6.881, 24.46], [5.7, 9.284, 22.449], [5.692, 4.032, 22.453], [3.944, 0.195, 22.934], [11.138, 8.046, 20.151], [5.81, 7.767, 18.855], [2.193, 1.308, 22.651], [5.532, 9.245, 20.327], [5.696, 8.029, 24.034], [10.983, 0.055, 20.774], [3.945, 9.322, 24.403], [9.194, 2.779, 24.03], [3.778, 1.473, 18.998], [3.512, 2.293, 17.194], [9.194, 4.037, 22.448], [7.449, 1.628, 24.459], [9.194, 8.029, 24.035], [10.943, 4.072, 24.406], [7.447, 0.192, 22.934], [3.898, 2.81, 20.525], [9.385, 10.181, 18.643], [9.781, 3.482, 17.068], [9.376, 9.114, 20.328], [10.874, 4.82, 20.743], [2.194, 2.781, 24.039], [5.179, 10.262, 18.541], [3.945, 5.443, 22.939], [10.939, 9.322, 24.407], [2.227, 10.494, 18.728], [3.745, 10.12, 16.004], [9.432, 2.412, 18.962], [5.632, 2.34, 18.831], [5.606, 5.158, 18.688], [1.7, 10.221, 12.956], [6.354, 2.952, 14.405], [3.809, 6.559, 16.328], [7.95, 1.492, 14.68], [7.418, 1.098, 18.69], [10.858, 6.888, 17.91], [2.067, 7.428, 12.506], [4.802, 1.452, 15.462], [8.866, 4.808, 18.468], [3.968, 3.749, 15.02], [5.959, 5.466, 15.075], [8.685, 6.376, 14.212], [1.121, 2.424, 14.481], [0.877, 4.509, 16.619], [3.026, 4.391, 16.843]]}, "notes_on_the_results": {"known_limit": "Where our DFT code holds a lanthanide's 4f shell in the core, it uses pslibrary's PAW files with an added f projector. That projector was set by agreement with VASP, so a repeat in VASP isn't wholly independent. "}, "run_times": ["melt and quench of 2 cells with the learned potential PET-MAD, 64 runs (162 atoms): 2,044 to 5,319 s each on 4 vCPUs (AMD EPYC, Intel Xeon).", "r²SCAN relaxation in our DFT code, 128 runs (162 atoms): 120 to 1,355 s each on 16 vCPUs (AMD EPYC, Intel Xeon).", "HSE06 single point in our DFT code, 4 runs (162 atoms): 487 to 841 s each on 16 vCPUs (AMD EPYC)."]}